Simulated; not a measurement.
{"formula": "CsAg2P2Se6", "space_group": "P-1", "property": "electric field gradients and quadrupole couplings", "method": {"name": "r²SCAN+rVV10", "program": "dft", "known_error": "In our tests on 74 crystals, 83 quadrupole couplings of various elements lay typically 10% from the measured ones, and within 25% four times in five, though small ones can be far off."}, "notes": ["The gradients are for atoms at rest. Vzz is the tensor's principal value of largest size. A coupling is the size of eQVzz/h, for the isotope's tabulated quadrupole moment Q (Stone, IAEA, INDC(NDS)-0833, 2021). A site's number counts its element's sites in the structure's order."], "caution": "Some of these results are doubtful; see the notes after them.", "structure": {"cell": {"a": 6.468, "b": 6.851, "c": 8.823, "alpha": 75.34, "beta": 55.14, "gamma": 74.75}, "sites": [["Cs", "1a", 0, 0, 0], ["Ag", "2i", 0.4673, 0.7205, 0.4412], ["P", "2i", 0.1483, 0.4602, 0.3525], ["Se", "2i", 0.067, 0.5595, 0.7617], ["Se", "2i", 0.3671, 0.1658, 0.3911], ["Se", "2i", 0.3714, 0.7091, 0.1959]], "relaxed_in": "r²SCAN+rVV10", "starting_structure": "a calculated one from the Alexandria database"}, "values": {"sites": {"Cs": {"Vzz_1e21_V_per_m2": -4.79, "asymmetry": 0.94, "Vzz_axis": "at 26° to its shortest bond (to Se)", "isotope": "133Cs", "quadrupole_coupling_size_MHz": 0.397, "highest_NQR_line_MHz": 0.077}, "Ag": {"Vzz_1e21_V_per_m2": 6.39, "asymmetry": 0.98}, "P": {"Vzz_1e21_V_per_m2": -0.58, "asymmetry": 0.72}, "Se1": {"Vzz_1e21_V_per_m2": 40.5, "asymmetry": 0.18}, "Se2": {"Vzz_1e21_V_per_m2": 41.8, "asymmetry": 0.75}, "Se3": {"Vzz_1e21_V_per_m2": 41.3, "asymmetry": 0.63}}}, "ground_state": {"method": "r²SCAN+rVV10", "program": "dft", "energy_above_hull_meV_per_atom": 32, "magnetic_order": "none"}, "notes_on_the_results": {"notes": ["At Ag, P, Se1, Se2 and Se3, a coarser mesh of k-points may change the gradient by up to a quarter, or by 0.04 × 10²¹ V/m² where it is small.", "Where the asymmetry is near 1, Vzz's sign and axis say little.", "The remaining notes are on the crystal's structure and ground state.", "The crystal's relaxation moved far from the starting structure.", "The ground state's Fermi level lies about 0.2 eV below a gap of about 1.5 eV, with 1 hole between them for every 11 atoms."]}, "run_times": {"this_property": ["r²SCAN+rVV10 single point with electric field gradients, 2 runs (11 atoms): 34 s (320 k-points) and 35 s (640 k-points) on 16 vCPUs."]}}